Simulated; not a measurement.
{"property": "binding energies and charge levels of a defect pair", "host": "crystalline InGaZnO₄, with Ga and Zn ordered in rows", "formula": "InGaZnO4", "space_group": "P2/m", "defect": "Sn on a site of Ga next to a vacancy of In", "symbol": "Sn_Ga–v_In", "method": "The defects' values and the gaps are calculated by DFT, and not measured. The main ones are the hybrid HSE06's, with PBE0's and r²SCAN's beside them where those were obtained. The program is the DFT code, a plane-wave PAW code, at 420 eV, with one mean-value k-point in each supercell. In every functional the cell is held at r²SCAN's lattice, and the host's sites and the distances between them are r²SCAN's. At each charge r²SCAN relaxed many starts in the small cell (sites, bonds made or broken, spins and random moves), and the best of those in the main cell. HSE06 then relaxed the best few at the charges that might be stable, with further starts where a carrier might settle on one atom. PBE0, whose gap is wider, relaxed HSE06's lowest states again. Charged cells have Kumagai and Oba's correction (Phys. Rev. B 89, 195205), by our own code, with the static permittivity. Band edges are the perfect crystal's in the same functional, a hybrid's from a coarse mesh plus r²SCAN's change to a fine one, and they aren't shifted to the measured gap. As a check of the size, r²SCAN's lowest structures were relaxed again in the large cell. There is no spin–orbit coupling, dispersion term or vibrational energy. Each run's spin is collinear and fixed. Open shells with no net spin were tried only on dangling bonds in a covalent crystal, or where some moments had turned over by themselves. Holes on separate anions were mostly tried only with parallel spins, so their net spin is undecided.", "known_error": "Against 60 measured levels of pairs, most of them in Si and none a deep one in an oxide, this method's HSE06 missed by 0.09 eV on average and by at most 0.42, so close levels or spins may be in the wrong order, and 14 of the 60 came out metastable or at or beyond a band's edge. Against 18 measured binding energies HSE06 missed by 0.21 eV on average and by at most 0.74, nearly always binding too strongly. Other functionals' values weren't checked against measurements. Levels in wide-gap oxides and nitrides are probably less sure, since they move with the share of exact exchange. The large cell moved about 95% of r²SCAN's levels and bindings by 0.09 eV or less, though it tends to move a layered host's further. Searching 61 defects again, with three times the random moves, found a lower state in HSE06 for 5 of them, by 0.2 to 0.5 eV, and at 7 of 183 stable charges.", "definitions": "The two parts are nearest neighbours of their kinds of site, and an interstitial lies beside its partner or on an atom beside it. A binding energy is the separate parts' energy less the pair's, so it's positive where they attract. At a fixed charge the parts share it in the cheapest way that their counted states allow, which may leave a hole (h⁺) or an electron (e⁻) to the crystal. At a given Fermi level each has its own stable charge, and electrons come and go at that level. A neutral defect is the lowest of its neutral state and its charged ones with their carriers given to the crystal, at the band's edge or self-trapped. Each charge has the lowest sites, shape and spin that were found for it, so a level may join states on unlike sites. Levels are thermodynamic. Stable charges, structures and unlabelled values are HSE06's. A level at or just beyond an edge is of a localised state, and may lie inside the real gap, above all where HSE06's is too narrow. Another functional's values are for the same charges, from its own valence band, and may lie outside its own gap. They're left out where no such state was obtained in it, or its lowest isn't counted. A state isn't counted if a carrier has over 30% of its weight spread on the far half of the atoms, so shallow, hydrogen-like levels are missing, and such a donor or acceptor shows as charged across the gap. Nor is one in which the host breaks down at an extreme charge, by joining its anions with more holes than the parts bring or by further atoms leaving their sites, though most that have a milder charge's shape do count, as do most pairs with v_O at +2. Such states weren't searched in full. A state's energy is its cell's less the perfect cell's, with its electrons exchanged at the valence band's top and no reservoir for its atoms. Its nearest atoms are in Å from its middle. An atom's moment is the spin in its share of the cell, which can be a neighbour's dangling bond's. A small v is a vacancy.", "notes_with_values_in_HSE06_unless_they_name_another_method": ["Some of these results are doubtful; see the notes after them."], "band_gap_eV": {"HSE06": 2.98, "PBE0": 3.68, "r2SCAN": 1.78}, "binding_energies": {"at_fixed_charge": [{"reaction": "Sn_Ga(+1) + v_In(0) + h⁺ → Sn_Ga–v_In(+2)", "doubt": "Undecided, since in HSE06 it would move by -0.6 eV with the rearranged states that aren't counted.", "binding_eV": {"HSE06": 0.79}}, {"reaction": "Sn_Ga(+1) + v_In(0) → Sn_Ga–v_In(+1)", "binding_eV": {"HSE06": 0.21, "PBE0": 0.21, "r2SCAN": 0.2, "r2SCAN_in_the_large_cell": 0.06}}, {"reaction": "Sn_Ga(+1) + v_In(-2) → Sn_Ga–v_In(-1)", "binding_eV": {"HSE06": 0.69, "PBE0": 0.69, "r2SCAN": 0.71, "r2SCAN_in_the_large_cell": 0.71}}, {"reaction": "Sn_Ga(+1) + v_In(-3) → Sn_Ga–v_In(-2)", "binding_eV": {"HSE06": 0.94, "PBE0": 0.94, "r2SCAN": 0.95, "r2SCAN_in_the_large_cell": 0.97}}], "by_fermi_level_in_HSE06": [{"fermi_level": "the valence band's top", "reaction": "Sn_Ga(+1) + v_In(0) → Sn_Ga–v_In(+2) + e⁻", "doubt": "Undecided, since in HSE06 it would move by -0.6 eV with the rearranged states that aren't counted.", "binding_eV": {"HSE06": 0.79}}, {"fermi_level": "mid-gap", "reaction": "Sn_Ga(+1) + v_In(-3) → Sn_Ga–v_In(-2)", "binding_eV": {"HSE06": 0.94}}, {"fermi_level": "the conduction band's bottom", "reaction": "Sn_Ga(+1) + v_In(-3) → Sn_Ga–v_In(-2)", "binding_eV": {"HSE06": 0.94}}], "between_neutral_defects_in_HSE06": {"binding_eV": {"HSE06": 1.92}, "with_their_carriers_in_the_crystal": ["Sn_Ga(+1)"]}}, "stable_charges_in_HSE06": [2, 1, -1, -2], "charge_transition_levels": [{"transition": "(+2/+1)", "above_valence_band_eV": {"HSE06": 0.58, "r2SCAN": -0.11}, "below_conduction_band_in_HSE06_eV": 2.4}, {"transition": "(+1/-1)", "above_valence_band_eV": {"HSE06": 1.14, "PBE0": 1.52, "r2SCAN": 0.0, "r2SCAN_in_the_large_cell": -0.07}, "below_conduction_band_in_HSE06_eV": 1.85}, {"transition": "(-1/-2)", "above_valence_band_eV": {"HSE06": 1.2, "PBE0": 1.59, "r2SCAN": 0.46, "r2SCAN_in_the_large_cell": 0.45}, "below_conduction_band_in_HSE06_eV": 1.79}], "levels_of_metastable_charges_between": [{"transition": "(+1/0)", "above_valence_band_eV": {"HSE06": 1.27, "r2SCAN": -0.21}, "below_conduction_band_in_HSE06_eV": 1.71}, {"transition": "(0/-1)", "above_valence_band_eV": {"HSE06": 1.0, "r2SCAN": 0.21}, "below_conduction_band_in_HSE06_eV": 1.98}], "parts_alone": {"Sn_Ga": {"stable_charges_in_HSE06": [1], "charge_transition_levels": []}, "v_In": {"stable_charges_in_HSE06": [0, -2, -3], "charge_transition_levels": [{"transition": "(0/-2)", "above_valence_band_eV": {"HSE06": 1.38, "PBE0": 1.76, "r2SCAN": 0.25, "r2SCAN_in_the_large_cell": 0.26}, "below_conduction_band_in_HSE06_eV": 1.6}, {"transition": "(-2/-3)", "above_valence_band_eV": {"HSE06": 1.45, "PBE0": 1.84, "r2SCAN": 0.7, "r2SCAN_in_the_large_cell": 0.71}, "below_conduction_band_in_HSE06_eV": 1.53}], "levels_of_metastable_charges_between": [{"transition": "(0/-1)", "above_valence_band_eV": {"HSE06": 1.49, "PBE0": 1.86, "r2SCAN": 0.08, "r2SCAN_in_the_large_cell": 0.11}, "below_conduction_band_in_HSE06_eV": 1.49}, {"transition": "(-1/-2)", "above_valence_band_eV": {"HSE06": 1.27, "PBE0": 1.66, "r2SCAN": 0.43, "r2SCAN_in_the_large_cell": 0.41}, "below_conduction_band_in_HSE06_eV": 1.71}]}}, "states": [{"method": "HSE06", "charge": 2, "stable_for_fermi_levels_eV": [0.0, 0.58], "net_spin_μB": 2, "structure": "One O lies between the sites, with 1 O at 1.30 Å and 1 In at 2.25 Å. One Sn lies on a 5-fold site of Ga, with 5 O at 1.96 to 2.14 Å. A 6-fold site of In is empty, 1.63 Å from the O and 3.59 Å from the Sn. A 4-fold site of O is empty, 1.89 Å from the O and 3.87 Å from the Sn. The two empty sites are 2.15 Å apart. Those two atoms are 4.92 Å apart. Of the host's other atoms, these have drawn together: In–O from 3.38 to 2.31 Å. Its largest moments, in μB, are 0.92 on O, 0.55 on O and 0.41 on O.", "energy_eV": {"HSE06": 3363.698}, "of_which_Kumagai_Oba_correction_eV": 0.265, "nearest_atoms": ["O -0.12 -1.26 1.44", "Sn 0.60 2.01 -2.16", "O 0.87 -1.79 2.10", "O 0.61 2.20 -0.22", "O 2.29 2.98 -2.55", "O 0.61 0.02 -2.29", "O -1.11 3.00 -2.43", "O 0.63 1.99 -4.30", "In -1.20 -2.98 0.47", "Zn -1.09 -0.91 -2.40", "O 2.37 1.12 2.01", "In -2.83 0.18 1.03", "O 2.44 -0.95 -0.33", "O -1.31 1.15 2.06", "O -1.20 -2.73 -1.83", "O -2.64 -1.84 1.64", "Ga 0.61 -1.78 4.17", "O -2.74 0.04 -2.41", "In 2.35 -2.78 0.72"], "next_state_found": {"method": "HSE06", "higher_by_eV": {"HSE06": 3.52}, "net_spin_μB": 0, "structure": "One Sn lies on a 5-fold site of Ga, with 5 O at 1.95 to 2.15 Å. A 6-fold site of In is empty, 3.58 Å from the Sn."}}, {"method": "HSE06", "charge": 1, "stable_for_fermi_levels_eV": [0.58, 1.14], "net_spin_μB": 1, "structure": "One O lies between the sites, with 1 O at 1.30 Å and 1 In at 2.25 Å. One Sn lies on a 5-fold site of Ga, with 5 O at 1.94 to 2.13 Å. A 6-fold site of In is empty, 1.62 Å from the O and 3.60 Å from the Sn. A 4-fold site of O is empty, 1.88 Å from the O and 3.88 Å from the Sn. The two empty sites are 2.15 Å apart. Those two atoms are 4.92 Å apart. Of the host's other atoms, these have drawn together: In–O from 3.38 to 2.31 Å. Its largest moments, in μB, are 0.54 on O and 0.41 on O.", "energy_eV": {"HSE06": 3364.28}, "of_which_Kumagai_Oba_correction_eV": 0.01, "nearest_atoms": ["O -0.13 -1.25 1.44", "Sn 0.60 2.01 -2.17", "O 0.86 -1.78 2.10", "O 0.59 2.25 -0.25", "O 2.30 2.97 -2.57", "O 0.61 0.02 -2.30", "O -1.12 3.00 -2.45", "O 0.63 1.99 -4.31", "In -1.20 -2.98 0.48", "Zn -1.09 -0.91 -2.40", "In -2.83 0.18 1.03", "O 2.41 1.15 1.96", "O -1.33 1.15 2.08", "O 2.48 -0.99 -0.36", "O -1.20 -2.73 -1.82", "O -2.65 -1.84 1.64", "Ga 0.61 -1.77 4.17", "O -2.75 0.03 -2.40", "In 2.35 -2.77 0.72"], "next_state_found": {"method": "HSE06", "higher_by_eV": {"HSE06": 0.09}, "net_spin_μB": 1, "structure": "One O lies between the sites, with 1 O at 1.30 Å and 1 In at 2.26 Å. One Sn lies on a 5-fold site of Ga, with 5 O at 1.94 to 2.13 Å. A 6-fold site of In is empty, 1.62 Å from the O and 3.63 Å from the Sn. A 4-fold site of O is empty, 1.89 Å from the O and 3.91 Å from the Sn. The two empty sites are 2.15 Å apart. Those two atoms are 4.38 Å apart. Of the host's other atoms, these have drawn together: In–O from 3.38 to 2.33 Å. Its largest moments, in μB, are 0.55 on O and 0.40 on O."}}, {"method": "HSE06", "charge": 0, "stable_for_fermi_levels_eV": null, "net_spin_μB": 2, "structure": "One Sn lies on a 5-fold site of Ga, with 5 O at 1.95 to 2.14 Å. A 6-fold site of In is empty, 3.60 Å from the Sn. Its largest moments, in μB, are 0.93 on O and 0.92 on O.", "energy_eV": {"HSE06": 3365.552}, "of_which_Kumagai_Oba_correction_eV": 0}, {"method": "HSE06", "charge": -1, "stable_for_fermi_levels_eV": [1.14, 1.2], "net_spin_μB": 1, "structure": "One Sn lies on a 5-fold site of Ga, with 5 O at 1.95 to 2.14 Å. A 6-fold site of In is empty, 3.58 Å from the Sn. Its largest moments, in μB, are 0.93 on O.", "energy_eV": {"HSE06": 3366.554}, "of_which_Kumagai_Oba_correction_eV": 0.24, "nearest_atoms": ["Sn 0.01 0.95 -1.52", "O 0.03 1.14 0.42", "O 1.70 1.93 -1.84", "O 0.05 -1.02 -1.77", "O -1.69 1.97 -1.78", "O 0.04 0.98 -3.66", "O 1.79 0.07 2.67", "O -1.86 -2.01 0.44", "O 1.86 -1.98 0.32", "O -0.02 -3.10 2.74", "O -1.89 0.11 2.76"], "next_state_found": {"method": "HSE06", "higher_by_eV": {"HSE06": 0.2}, "net_spin_μB": 1, "structure": "One Sn lies on a 5-fold site of Ga, with 5 O at 1.95 to 2.14 Å. A 6-fold site of In is empty, 3.62 Å from the Sn. Its largest moments, in μB, are 0.89 on O."}}, {"method": "HSE06", "charge": -2, "stable_for_fermi_levels_eV": [1.2, 2.98], "net_spin_μB": 0, "structure": "One Sn lies on a 5-fold site of Ga, with 5 O at 1.94 to 2.14 Å. A 6-fold site of In is empty, 3.60 Å from the Sn.", "energy_eV": {"HSE06": 3367.751}, "of_which_Kumagai_Oba_correction_eV": 0.721, "nearest_atoms": ["Sn 0.01 0.95 -1.53", "O 0.01 1.19 0.40", "O 1.70 1.92 -1.88", "O 0.06 -1.02 -1.77", "O -1.70 1.96 -1.79", "O 0.04 0.97 -3.67", "O -1.87 -2.01 0.44", "O 1.85 0.11 2.63", "O -0.03 -3.11 2.75", "O -1.91 0.11 2.77", "O 1.90 -2.02 0.30"], "next_state_found": {"method": "HSE06", "higher_by_eV": {"HSE06": 0.19}, "net_spin_μB": 0, "structure": "One Sn lies on a 5-fold site of Ga, with 5 O at 1.94 to 2.14 Å. A 6-fold site of In is empty, 3.63 Å from the Sn."}}], "search": {"charges_tried": [-4, -3, -2, -1, 0, 1, 2], "r2SCAN_relaxations_in_the_small_cell": 292, "r2SCAN_relaxations_in_the_main_cell": 36, "HSE06_relaxations": 21}, "host_crystal": {"lattice": "relaxed in r²SCAN", "primitive_cell_Å": ["6.6339 0.0247 0.0277", "-1.6478 2.8541 0.0000", "1.6985 0.9806 8.6079"], "atoms_Å": ["Ga 1.6543 2.8578 0.0470", "In 1.6927 2.8800 5.5759", "Ga 0.0327 1.9216 2.4968", "O 1.6350 2.8467 2.2002", "O 0.0520 1.9327 0.3436", "O 6.6606 1.9428 4.4664", "O 5.0066 0.9878 6.7130", "Zn 1.6929 0.9774 8.5639", "In 5.0097 2.8923 5.5897", "Zn 3.3403 1.9285 2.5878", "O 5.0529 2.9173 2.3209", "O 3.2680 1.8868 0.2505", "O 3.3670 1.9440 4.5695", "O 1.6662 0.9620 6.5822"], "static_permittivity_in_r2SCAN_xx_yy_zz": [9.2, 9.1, 17.2], "supercells": {"small": {"atoms": 84, "nearest_image_Å": 9.9}, "main": {"atoms": 168, "nearest_image_Å": 13.2, "matrix": [[-2, -3, 1], [0, 3, -1], [-1, -3, -1]], "k_point": [0.147, 0.187, -0.292]}, "large": {"atoms": 336, "nearest_image_Å": 17.3}}}, "notes_on_the_results": {"notes_with_values_in_HSE06_unless_they_name_another_method": ["Sn_Ga–v_In(+2) is metastable: in r²SCAN the same atoms are 0.30 eV lower as another defect, which isn't counted and wasn't itself searched. There: One Sn lies on a 6-fold site of In, with 6 O at 2.02 to 2.13 Å. A 5-fold site of Ga is empty, 3.61 Å from the Sn.", "Sn_Ga–v_In(+2) has more of the host's atoms off their sites than at -2, so its further carriers may be held by the rearranged host as much as by the defect.", "Sn_Ga–v_In(+2) wasn't searched in full, and its shape wasn't carried to further charges.", "Sn_Ga–v_In(+1) has more of the host's atoms off their sites than at -2, so its further carriers may be held by the rearranged host as much as by the defect.", "Sn_Ga–v_In(0) is metastable: in r²SCAN the same atoms are 0.59 eV lower as another defect, which isn't counted and wasn't itself searched. There: One Sn lies on a 6-fold site of In, with 6 O at 2.01 to 2.14 Å. A 5-fold site of Ga is empty, 3.61 Å from the Sn.", "Sn_Ga–v_In(-1) is metastable: in r²SCAN the same atoms are 0.65 eV lower as another defect, which isn't counted and wasn't itself searched. There: One Sn lies on a 6-fold site of In, with 6 O at 2.01 to 2.14 Å. A 5-fold site of Ga is empty, 3.61 Å from the Sn. Its largest moments, in μB, are 0.15 on O and 0.14 on O.", "Sn_Ga–v_In(-2) is metastable: in r²SCAN the same atoms are 0.46 eV lower as another defect, which isn't counted and wasn't itself searched. There: One Sn lies on a 6-fold site of In, with 6 O at 2.01 to 2.14 Å. A 5-fold site of Ga is empty, 3.60 Å from the Sn. Of the host's other atoms, these have drawn together: O–In from 3.38 to 2.40 Å.", "In r²SCAN, at some Fermi levels, the atoms of Sn_Ga–v_In are lower as another defect of charge -1, which isn't counted. There: One Sn lies on a 6-fold site of In, with 6 O at 2.01 to 2.14 Å. A 5-fold site of Ga is empty, 3.61 Å from the Sn. Its largest moments, in μB, are 0.15 on O and 0.14 on O.", "v_In(0) has more of the host's atoms off their sites than at -3, so its further carriers may be held by the rearranged host as much as by the defect.", "v_In(+1) has a state in which atoms of the host have joined or left their sites to take the further holes, which isn't counted. It would lie under the less positive charges for a Fermi level below 0.60 eV."]}, "run_times": ["search of many r²SCAN relaxations, four at a time, in the small cell, 12 runs (83 to 84 atoms): 669 to 2,908 s each on 16 vCPUs (AMD EPYC).", "r²SCAN relaxation, in the main cell, 37 runs: 85 to 475 s each on 8 vCPUs (AMD EPYC, Intel Xeon).", "HSE06 band edges, in the primitive cell (14 atoms): 20 s on 32 vCPUs (AMD EPYC).", "r²SCAN band edges, in the primitive cell, 2 runs (14 atoms): 8 to 75 s each on 32 vCPUs (AMD EPYC).", "HSE06 relaxation, in the main cell, 22 runs: 7 to 33 s each on one H100.", "r²SCAN relaxation, in the large cell: 64 s on 32 vCPUs (AMD EPYC).", "r²SCAN relaxation, in the large cell, 3 runs: 7 to 14 s each on one H100.", "PBE0 relaxation, in the main cell, 4 runs: 7 to 13 s each on one H100.", "PBE0 band edges, in the primitive cell (14 atoms): 19 s on 32 vCPUs (AMD EPYC)."]}